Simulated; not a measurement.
{"formula": "MgCo6Ge6", "space_group": "P6/mmm", "property": "a calculation that gave no result", "of": {"calculation": "a search for hops in a learned potential", "settings": {"ion": "Co", "by": "vacancy"}}, "method": {"name": "a search for hops in a learned potential, for the crystal as relaxed in r²SCAN", "program": "UPET 0.3.1, and the DFT code"}, "notes": ["The remaining notes are on the crystal's structure and ground state.", "r²SCAN puts the magnetic metals Cr, Fe and Co too low in energy beside many of their compounds, so one that has been made can seem unstable, most of all where that element is among its competing phases."], "structure": {"cell": {"a": 5.017, "c": 7.622}, "sites": [["Mg", "1a", 0, 0, 0], ["Co", "6i", 0.5, 0, 0.2502], ["Ge", "2c", "1/3", "2/3", 0], ["Ge", "2d", "1/3", "2/3", 0.5], ["Ge", "2e", 0, 0, 0.3373]], "relaxed_in": "r²SCAN", "starting_structure": "a measured one from the Crystallography Open Database"}, "ground_state": {"method": "r²SCAN", "program": "dft", "energy_above_hull_meV_per_atom": 50, "magnetic_order": "none"}, "notes_on_the_results": {"notes": ["No barrier is given for Co by vacancies in all three directions, since the lowest path that was found between Co's own sites needs a hop of 4.56 Å, while Ge's lie 2.39 Å from them, so that a cycle of jumps through those, which isn't tried, may be lower. So DFT had no sound path to calculate. The search ran in the learned potential PET-MAD, in a supercell of 78 atoms that repeats every 8.7 Å, with the crystal's lattice held. The vacancy and its saddles were then relaxed again in a cell of 312 atoms (17.4 Å), whose energies are given. In PET-MAD the perfect supercell is slightly unstable: relaxed from small random shifts, its atoms end up to 0.15 Å from their sites, and its energy falls by 3.5 meV per atom, or 0.27 eV in all. The hops are those of the distorted supercell, with one of each kind standing for the rest. Energies are counted from the vacancy's lowest form. The lowest hops are one of 2.51 Å along a, with its saddle at 1.29 eV; one of 4.56 Å along ⟨101⟩, at 2.07 eV (2.54 in the smaller cell); one of 5.02 Å along a, at 2.19 eV; one of 3.81 Å along c, at 2.84 eV in the smaller cell; another of 3.81 Å along c, at 3.59 eV. A saddle that is given only for the smaller cell couldn't be followed into the larger. Of 6 candidate hops, all were followed to a saddle. As the potential relaxes them, without DFT, the hops that it followed to a saddle cross the crystal in all three directions at 3.59 eV, which fails a check and may be far off. That figure doesn't count as a value. Every barrier, place, length and energy here, but the perfect crystal's, comes from structures that the learned potential relaxed and DFT didn't. In the supercell the potential has 1.22 eV for the saddle that limits its own easiest path, and on the same structures, with no atom moved, a second potential, PET-OMat, has 1.13 eV."]}, "run_times": {"this_calculation": ["The learned potential PET-MAD, relaxations and nudged elastic bands for a vacancy's hops, then single points of the smaller cell in PET-OMat (77 atoms, at least 6 paths, minima and saddles relaxed again with 311 atoms): 80 min on 16 vCPUs (AMD EPYC)."]}}